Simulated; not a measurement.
{"formula": "K6O3Cl", "space_group": "P2_1/m", "property": "orbital make-up of the electronic states", "method": {"name": "r²SCAN+rVV10, with Löwdin's projections of the states", "program": "our DFT code", "known_error": "In our tests on 61 crystals, our DFT code and VASP agreed within 0.05 eV on a centre and 1 point on a share nine times in ten, but another choice of orbitals often changes a share by 10 to 60% of itself, and typically moves a centre by 0.1 eV, or by 0.3 for an early metal's d and 0.7 for a metal's p."}, "notes": ["Our DFT code projects the states on free atoms' orbitals, made orthogonal by Löwdin's method, and our own script averages over energy, so counts and shares are approximate.", "A shell's centre is the mean energy of the middle 80% of its filled states, over all its element's atoms, and its marks are the means around their 10% and 90% points. Its count includes its share of the bonds, so a formally empty shell has one too.", "What a shell has below the lowest energy that is counted, as in the 2s bands of N, O and F, is left out, so its count can be short.", "Energies are from the Fermi level, and states are counted down to −12 eV, or −17 for K 3p. A shell may have gaps between its marks, so its centre is a mean and needn't be a level. Weight in a distant band can pull a mark far out, and the centre too.", "Densities of states are of both spins, and are converged to about 5%, except beside narrow peaks and in dips. Those at the Fermi level are averaged over about 0.1 eV, so beside a steep edge they take in its tail.", "The empty d shell of K isn't projected on, though those of Ca, Sr and Ba are. So the other atoms' figures take in part of that weight, and can read up to about a fifth higher than they would beside one of those three.", "The rest of the states lies in shells that aren't named, such as most elements' outer s, or in no orbital, as between the atoms. Most metals' empty p shells aren't projected on, so their neighbours' counts and shares take in part of that weight.", "The remaining notes are on the crystal's structure and ground state.", "Without a U, r²SCAN+rVV10 can turn an insulating oxide or halide with moments into a metal.", "r²SCAN+rVV10 can give a metal moments that are too large, or that the real one lacks, and can choose the wrong order."], "structure": {"cell": {"a": 10.669, "b": 4.105, "c": 10.933, "beta": 105.86}, "sites": [["K", "2e", 0.0385, 0.25, 0.4086], ["K", "2e", 0.1135, 0.25, 0.9679], ["K", "2e", 0.3506, 0.25, 0.562], ["K", "2e", 0.5712, 0.25, 0.9178], ["K", "2e", 0.7599, 0.25, 0.2255], ["K", "2e", 0.8127, 0.25, 0.731], ["O", "2e", 0.0182, 0.25, 0.1672], ["O", "2e", 0.3341, 0.25, 0.9186], ["O", "2e", 0.8195, 0.25, 0.4854], ["Cl", "2e", 0.4243, 0.25, 0.3014]], "relaxed_in": "r²SCAN+rVV10", "starting_structure": "a calculated one from the Alexandria database"}, "values": {"filled_shells": {"K 3p": {"electrons_per_atom": 6.0, "centre_eV": -13.14, "lower_mark_eV": -13.6, "upper_mark_eV": -12.7}, "O 2p": {"electrons_per_atom": 5.2, "centre_eV": -0.7, "lower_mark_eV": -1.4, "upper_mark_eV": -0.2}, "Cl 3p": {"electrons_per_atom": 5.7, "centre_eV": -3.46, "lower_mark_eV": -3.7, "upper_mark_eV": -3.2}}, "states_at_the_fermi_level_per_eV_per_atom": 0.63, "mean_states_per_eV_per_atom_in_ranges_from_the_fermi_level": {"−1.5 to 0 eV": 1.02, "−0.3 to 0 eV": 0.93, "0 to 0.3 eV": 0.32, "0 to 1.5 eV": 0.065}, "shares_at_the_fermi_level_percent": {"O 2p": 93, "the rest": 7}, "states_at_the_fermi_level_per_eV_per_atom_of_its_element": {"O 2p": 1.94, "Cl 3p": 0.007}}, "ground_state": {"method": "r²SCAN+rVV10", "program": "our DFT code", "energy_above_hull_meV_per_atom": 62, "magnetic_order": "ferromagnetic"}, "notes_on_the_results": {"notes": ["Within 1.5 eV of the Fermi level the density of states, per eV and atom and averaged over about 0.1 eV, is highest (1.79) at −0.85 eV. It stays above half of that from −1.08 to −0.08 eV. Within 1.5 eV of the Fermi level it is lowest (0.000) at +1.35 eV."]}, "run_times": {"this_property": ["Our DFT code, r²SCAN+rVV10 single point with density of states (20 atoms, 144 k-points, 784-point k-mesh for the density of states, spin-polarised): 7.2 min on 16 vCPUs (Intel Xeon)."]}}